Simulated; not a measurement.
{"material": "amorphous MgAl₂O₄", "defect": "interstitial O", "method": "These results are calculated by density functional theory, in the hybrid HSE06 unless a key names another functional. The film is modelled by 6 periodic cells, with no surface, which were chosen from 8 for a low energy and a wide gap. First the learned potential PET-MAD-S 1.6 quenched them from the melt at about 60 K/ps, with springs to keep hot anions from pairing. r²SCAN then aged each by keeping whichever of over 100 local disturbances lowered it, and r²SCAN+rVV10 relaxed it to zero stress. Plain r²SCAN then relaxed its atoms once more. Each site is a random hollow of a cell. The film only relaxes about the defect, and isn't melted or annealed with it. The search can move the defect by a bond or more, and to another place at each charge. Our plane-wave PAW DFT code relaxed each charge at fixed volume and spin, first in r²SCAN (500 eV) from distorted starts and from the neighbouring charges' structures, and then in HSE06 (450 eV) from the best of those, at the k-point (¼, ¼, ¼), with Γ too for the band edges. Spin–orbit coupling and zero-point motion are left out. Charged cells have Kumagai and Oba's correction, and vertical levels that of Gake et al., both in our own code, with the film's dielectric constants from perturbation theory in r²SCAN, at Γ in one to three of its cells.", "known_error": "In our tests, mostly on vacancies, H and main-group guests in oxides and nitrides, a site's thermodynamic level in HSE06 moved by 0.05 eV in VASP at the same structures (root mean square), by 0.2 in a cell four times as large, and by 0.2 with 60% more starts, which moved a mean of six sites by 0.1. Most hardly moved, and a few by 1 eV or more. Those starts moved HSE06's vertical levels by 0.4 eV, and formation energies in both HSE06 and r²SCAN by 0.2, apart from two sites in Si₃N₄. Where we compared them, HSE06's gaps of such cells lay from about 1.5 eV under measured ones (SiO₂ and AlN) to about 1 over (Nb₂O₅), so whether a level near an edge is in a real film's gap isn't settled.", "check_against_measurements": "In HSE06, eleven vertical levels in amorphous oxides were 0.9 eV from measured absorption, photoemission and detrapping energies (root mean square), which misses our bar of 0.6, though an absorption also has the attraction that these leave out. The error in a change was 1.2 eV, against 2.1 for predicting none. HSE06's thermodynamic levels in two silicate glasses failed against redox potentials in melts: under 80% of pairs were in order, and changes were worse than predicting none. A melt compensates each charge and these cells don't, and the errors follow the defect's charge, by about 1 eV for each unit.", "definitions": "A level is the Fermi level at which two relaxed charges are equal in energy, whatever barrier lies between them. A vertical level keeps the atoms of its first charge, and has no attraction between electron and hole. Each method's edges are its own highest filled and lowest empty levels of the same cell with nothing added. They can be tail states, and they and the film's own traps can lie on the miscoordinated atoms that a fast quench leaves. U is the level at which a charge gains an electron less that at which it loses one. It is given only at sites where every carrier is on or beside the defect, so its mean needn't be the difference of the mean levels. A carrier counts as spread if under about half of it lies in a sphere of 15 atoms' volume. So small a cell can't hold a shallow, hydrogen-like state. A state with no unpaired electron is spin-restricted. Each method has its own state of each charge, which is the lowest that it found, except that one with a spread carrier has to be 0.7 eV lower to count, and one with a carrier trapped elsewhere 0.5 eV. Charges that weren't tried can be lower, as the film itself can trap further carriers. A bond is any contact within 0.45 Å of the covalent radii's sum that no third atom bridges at over 80°. Formation energies have the Fermi level at the method's own valence edge, and exchange atoms with O₂ molecules. They leave out what the glass itself gained, where undoing the defect shows a gain. An atom's spin or share is that in its Voronoi cell.", "charges_tried": ["+1", "0", "−1", "−2"], "site": "1 of 6", "place_angstrom": [2.34, 8.87, 9.36], "the_host_cells_atoms_by_number_of_bonds_in_r2scan": {"Al": {"4": 15, "5": 14, "6": 1}, "Mg": {"4": 8, "5": 6, "6": 1}, "O": {"2": 1, "3": 34, "4": 25}}, "structure_before_relaxing_made_from_the_r2scan_host": {"lattice_angstrom": [[10.447, 0.019, -0.04], [0.021, 10.266, 0.181], [-0.04, 0.179, 10.483]], "positions_angstrom": {"Al1": [1.26, 9.81, 3.85], "Al2": [0.5, 5.47, 6.06], "Al3": [0.88, 9.59, 0.73], "Al4": [9.5, 1.02, 5.87], "Al5": [7.28, 7.59, 9.92], "Al6": [8.82, 6.41, 8.09], "Al7": [5.81, 3.59, 3.94], "Al8": [3.01, 1.25, 1.59], "Al9": [2.69, 9.31, 6.82], "Al10": [2.61, 4.46, 4.42], "Al11": [8.78, 2.96, 1.05], "Al12": [8.59, 1.31, 3.38], "Al13": [6.08, 1.05, 8.55], "Al14": [-0.02, 8.35, 6.32], "Al15": [10.11, 1.51, 8.99], "Al16": [6.67, 5.59, 6.21], "Al17": [2.53, 4.34, 1.5], "Al18": [4.44, 6.99, 9.82], "Al19": [10.18, 4.74, 2.85], "Al20": [4.85, 5.85, 2.76], "Al21": [2.59, 7.57, 1.63], "Al22": [6.97, 7.8, 2.28], "Al23": [10.04, 7.88, 3.13], "Al24": [8.16, 9.79, 7.99], "Al25": [4.93, 3.29, 6.98], "Al26": [8.31, 9.95, 0.69], "Al27": [6.52, 5.01, 0.51], "Al28": [3.02, 1.26, 8.93], "Al29": [1.56, 2.87, 6.96], "Al30": [5.95, 0.3, 2.87], "Mg31": [8.68, 3.75, 5.47], "Mg32": [3.55, 6.3, 6.71], "Mg33": [9.9, 6.55, 0.6], "Mg34": [7.75, 8.5, 5.01], "Mg35": [5.0, 9.57, 0.45], "Mg36": [0.29, 4.43, 9.39], "Mg37": [1.4, 7.34, 9.02], "Mg38": [5.56, 8.5, 7.25], "Mg39": [3.33, 4.59, 9.17], "Mg40": [4.09, 8.54, 4.29], "Mg41": [5.49, 2.54, 1.22], "Mg42": [0.75, 2.35, 4.04], "Mg43": [7.63, 3.83, 8.84], "Mg44": [6.4, 1.0, 5.35], "Mg45": [3.48, 1.31, 4.71], "O46": [8.1, 4.94, 7.19], "O47": [8.33, 7.61, 3.38], "O48": [6.29, 2.11, 3.04], "O49": [1.29, 7.9, 0.38], "O50": [3.16, 6.56, 8.63], "O51": [5.9, 4.55, 2.19], "O52": [6.51, 10.25, 7.29], "O53": [3.9, 7.97, 0.52], "O54": [0.26, 6.43, 2.46], "O55": [2.41, 2.96, 5.32], "O56": [3.41, 2.98, 7.92], "O57": [8.26, 8.09, 8.47], "O58": [1.31, 1.8, 8.44], "O59": [5.7, 8.05, 9.17], "O60": [10.15, 0.65, 4.17], "O61": [3.54, 2.92, 1.36], "O62": [8.13, 1.91, 5.16], "O63": [8.53, 8.11, 0.65], "O64": [0.98, 4.48, 7.48], "O65": [10.07, 4.85, 4.65], "O66": [2.24, 0.46, 0.18], "O67": [4.96, 10.26, 4.51], "O68": [8.47, 1.17, 1.51], "O69": [6.98, 4.56, 4.82], "O70": [6.47, 6.74, 0.97], "O71": [3.47, 0.06, 7.75], "O72": [7.61, 5.84, 9.54], "O73": [6.65, 9.45, 1.67], "O74": [9.95, 10.44, 10.28], "O75": [6.72, 7.32, 6.18], "O76": [9.02, 9.45, 6.33], "O77": [9.4, 4.67, 1.2], "O78": [1.54, 4.07, 2.99], "O79": [4.29, 4.69, 4.03], "O80": [7.11, 3.31, 0.3], "O81": [9.12, 1.01, 7.67], "O82": [9.45, 2.94, 2.91], "O83": [1.84, 4.65, 10.42], "O84": [4.72, 1.17, 9.65], "O85": [0.08, 2.43, 6.05], "O86": [3.9, 8.13, 6.25], "O87": [7.34, 0.18, 9.45], "O88": [1.24, 8.59, 7.5], "O89": [9.44, 2.98, 9.72], "O90": [2.2, 10.16, 5.4], "O91": [4.61, 0.6, 1.73], "O92": [6.28, 2.67, 7.94], "O93": [7.46, 10.18, 4.02], "O94": [10.21, 6.29, 9.2], "O95": [5.47, 7.4, 3.31], "O96": [2.14, 5.79, 5.45], "O97": [2.59, 8.63, 3.02], "O98": [5.09, 2.52, 5.4], "O99": [3.23, 5.92, 1.98], "O100": [0.41, 8.31, 4.65], "O101": [2.06, 1.15, 3.04], "O102": [4.9, 5.28, 10.12], "O103": [0.18, 9.35, 2.34], "O104": [5.09, 5.05, 6.88], "O105": [9.89, 6.76, 6.63], "O106": [2.34, 8.87, 9.36]}}, "gap_in_hse06_ev": 5.34, "gap_in_r2scan_ev": 4.27, "levels": [{"charges": "+1/0", "above_valence_edge_in_hse06_ev": 1.13, "below_conduction_edge_in_hse06_ev": 4.21, "above_valence_edge_in_r2scan_ev": 0.39}, {"charges": "0/−1", "above_valence_edge_in_hse06_ev": 1.91, "below_conduction_edge_in_hse06_ev": 3.43, "above_valence_edge_in_r2scan_ev": 0.77}, {"charges": "−1/−2", "above_valence_edge_in_hse06_ev": 1.83, "below_conduction_edge_in_hse06_ev": 3.51, "above_valence_edge_in_r2scan_ev": 1.07}, {"charges": "0/−2", "above_valence_edge_in_hse06_ev": 1.87, "below_conduction_edge_in_hse06_ev": 3.47, "above_valence_edge_in_r2scan_ev": 0.92}], "vertical_levels": [{"from_charge": "+1", "to_charge": "0", "above_valence_edge_in_hse06_ev": 3.01, "below_conduction_edge_in_hse06_ev": 2.33}, {"from_charge": "−1", "to_charge": "0", "above_valence_edge_in_hse06_ev": -0.02, "below_conduction_edge_in_hse06_ev": 5.36, "notes_on_hse06": ["Here it lies within the valence band."]}, {"from_charge": "−1", "to_charge": "−2", "above_valence_edge_in_hse06_ev": 3.87, "below_conduction_edge_in_hse06_ev": 1.47}], "u_by_charge_in_hse06_ev": {"0": 0.79, "−1": -0.08}, "states_in_hse06": [{"charge": "+1", "unpaired_electrons": 1, "carriers": "on or beside the defect", "lowest_of_the_charges_tried_at_fermi_levels": "below 1.13 eV", "formation_energy_in_hse06_ev": -0.06, "formation_energy_in_r2scan_ev": 0.6, "correction_included_in_hse06_ev": 0.21, "bonds_of_the_added_O": "O at 1.44, Al at 1.76, Mg at 2.00 Å", "O_atoms_that_moved_over_1.2_angstrom_and_may_have_moved_the_defect": 2, "new_bonds_between_anions": ["O84–O106 at 1.44 Å"], "atoms_with_most_spin": [{"atom": "O85", "spin": 0.8, "from_the_added_atom_angstrom": 5.3, "bonds": "Al at 1.80, Al at 1.83 Å"}], "other_minima": [{"uncorrected_energy_over_this_in_hse06_ev": 0.28, "unpaired_electrons": 1}, {"uncorrected_energy_over_this_in_hse06_ev": 1.22, "unpaired_electrons": 3, "carriers": "some trapped elsewhere in the film"}], "unpaired_electrons_tried_in_either_method": [1, 3], "starts": {"HSE06": 3, "r²SCAN": 28}, "largest_force_ev_per_angstrom": 0.023, "relaxed_positions_of_atoms_that_moved_over_0.15_angstrom": {"Al2": [0.33, 5.36, 6.01], "Al10": [2.46, 4.45, 4.39], "Al11": [8.64, 2.9, 1.0], "Al13": [6.34, 1.2, 8.44], "Al15": [10.03, 1.58, 9.11], "Al16": [6.59, 5.79, 6.11], "Al19": [9.9, 4.73, 2.87], "Al22": [6.84, 7.77, 2.39], "Al25": [4.82, 3.44, 6.79], "Al27": [6.9, 5.03, 0.8], "Al28": [2.68, 1.11, 9.12], "Mg31": [8.41, 3.88, 5.67], "Mg33": [9.68, 6.42, 0.53], "Mg36": [0.38, 4.24, 9.23], "Mg39": [3.49, 4.48, 9.22], "Mg41": [5.41, 2.68, 1.23], "Mg42": [0.82, 2.32, 3.62], "Mg43": [6.74, 4.4, 8.82], "O46": [7.87, 5.12, 7.23], "O54": [0.02, 6.34, 2.38], "O55": [2.13, 2.87, 5.12], "O56": [3.23, 3.4, 7.54], "O58": [1.24, 2.03, 8.64], "O61": [3.48, 2.96, 1.7], "O62": [8.32, 2.02, 5.22], "O64": [0.41, 4.06, 7.2], "O65": [9.84, 4.73, 4.65], "O66": [2.19, 0.33, 0.26], "O69": [6.83, 4.63, 4.83], "O71": [3.27, 0.15, 7.85], "O72": [7.76, 5.94, 9.66], "O75": [6.69, 7.49, 6.08], "O77": [8.67, 4.78, 1.46], "O78": [1.38, 4.17, 2.94], "O79": [4.15, 4.74, 4.05], "O82": [9.53, 2.89, 2.71], "O83": [1.91, 4.45, 10.35], "O84": [4.06, 2.08, 9.81], "O85": [0.81, 1.25, 6.48], "O89": [9.59, 2.99, 10.01], "O90": [2.36, 9.96, 5.27], "O92": [6.12, 2.8, 7.82], "O93": [7.52, 10.31, 4.06], "O94": [10.29, 6.14, 9.19], "O96": [2.0, 5.67, 5.56], "O98": [4.99, 2.56, 5.29], "O101": [2.09, 1.01, 2.95], "O102": [5.18, 5.23, 9.98], "O106": [5.06, 11.31, 9.8]}}, {"charge": "0", "unpaired_electrons": 0, "carriers": "on or beside the defect", "lowest_of_the_charges_tried_at_fermi_levels": "above 1.13 eV and below 1.87 eV", "formation_energy_in_hse06_ev": 1.07, "formation_energy_in_r2scan_ev": 1.0, "bonds_of_the_added_O": "O at 1.47, Al at 1.83 Å", "O_atoms_that_moved_over_1.2_angstrom_and_may_have_moved_the_defect": 1, "new_bonds_between_anions": ["O66–O106 at 1.47 Å"], "other_minima": [{"uncorrected_energy_over_this_in_hse06_ev": 0.45, "unpaired_electrons": 2}, {"uncorrected_energy_over_this_in_hse06_ev": 0.67, "unpaired_electrons": 0}], "unpaired_electrons_tried_in_either_method": [0, 2], "starts": {"HSE06": 5, "r²SCAN": 33}, "largest_force_ev_per_angstrom": 0.03, "relaxed_positions_of_atoms_that_moved_over_0.15_angstrom": {"Al1": [1.18, 9.77, 3.73], "Al3": [0.73, 9.41, 0.74], "Al8": [3.03, 1.45, 1.67], "Al22": [6.82, 7.84, 2.33], "Al28": [3.08, 1.43, 8.67], "Al29": [1.37, 2.88, 6.86], "Mg35": [4.84, 9.6, 0.45], "Mg40": [3.94, 8.65, 4.28], "Mg41": [5.53, 2.74, 1.4], "Mg45": [3.52, 1.26, 5.19], "O56": [3.5, 3.1, 8.01], "O58": [1.27, 1.76, 8.24], "O61": [3.62, 3.09, 1.69], "O66": [2.35, 1.34, -0.01], "O71": [3.39, 0.52, 7.17], "O77": [9.58, 4.55, 1.12], "O84": [4.65, 0.87, 9.37], "O85": [-0.04, 2.47, 5.92], "O90": [2.19, 10.03, 5.2], "O91": [4.62, 0.75, 1.63], "O101": [1.82, 1.09, 2.81], "O103": [0.02, 9.27, 2.31], "O106": [2.29, 10.32, 10.71]}}, {"charge": "−1", "unpaired_electrons": 1, "carriers": "on or beside the defect", "formation_energy_in_hse06_ev": 2.98, "formation_energy_in_r2scan_ev": 1.76, "correction_included_in_hse06_ev": 0.17, "bonds_of_the_added_O": "Al at 1.71, Al at 1.84, Mg at 1.91 Å", "O_atoms_that_moved_over_1.2_angstrom_and_may_have_moved_the_defect": 3, "atoms_with_most_spin": [{"atom": "O85", "spin": 0.79, "from_the_added_atom_angstrom": 4.9, "bonds": "Al at 1.74, Al at 1.83 Å"}], "other_minima": [{"uncorrected_energy_over_this_in_hse06_ev": 0.11, "unpaired_electrons": 1}], "unpaired_electrons_tried_in_either_method": [1], "starts": {"HSE06": 2, "r²SCAN": 28}, "largest_force_ev_per_angstrom": 0.038, "relaxed_positions_of_atoms_that_moved_over_0.15_angstrom": {"Al1": [1.31, 9.74, 3.68], "Al2": [0.4, 5.29, 6.07], "Al4": [9.52, 0.88, 5.83], "Al8": [3.09, 1.45, 1.34], "Al9": [2.66, 9.56, 6.77], "Al16": [6.65, 5.74, 6.15], "Al17": [2.42, 4.36, 1.66], "Al18": [4.55, 6.81, 9.81], "Al19": [9.92, 4.75, 2.92], "Al22": [6.84, 7.81, 2.37], "Al25": [4.82, 3.4, 6.87], "Al27": [6.96, 5.04, 0.86], "Al28": [3.03, 1.21, 9.12], "Al29": [1.79, 2.59, 7.0], "Al30": [6.03, 0.46, 2.75], "Mg31": [8.47, 3.84, 5.71], "Mg33": [9.79, 6.44, 0.54], "Mg36": [0.44, 4.18, 9.24], "Mg39": [3.39, 4.32, 9.39], "Mg40": [3.99, 8.69, 4.34], "Mg41": [5.26, 2.86, 1.07], "Mg42": [0.82, 2.3, 3.61], "Mg43": [6.71, 4.33, 8.87], "Mg45": [3.45, 1.35, 4.46], "O46": [7.93, 5.07, 7.26], "O48": [6.5, 2.21, 3.12], "O50": [3.17, 6.39, 8.74], "O53": [4.0, 7.83, 0.48], "O54": [0.04, 6.36, 2.42], "O55": [2.18, 2.81, 5.13], "O56": [3.23, 3.53, 7.56], "O58": [1.31, 2.04, 8.74], "O59": [5.78, 7.83, 9.08], "O61": [3.52, 3.08, 2.12], "O62": [8.28, 2.0, 5.24], "O64": [0.49, 3.97, 7.21], "O65": [9.85, 4.76, 4.7], "O66": [2.32, 0.2, 0.18], "O67": [4.99, 10.37, 4.34], "O71": [3.01, 0.84, 7.33], "O72": [7.77, 5.89, 9.66], "O75": [6.7, 7.44, 6.07], "O77": [8.72, 4.8, 1.48], "O78": [1.35, 4.2, 3.06], "O79": [4.23, 4.82, 4.2], "O82": [9.51, 2.91, 2.73], "O83": [1.79, 4.59, 10.56], "O84": [3.62, 2.51, 10.21], "O85": [0.67, 1.28, 6.41], "O86": [3.89, 8.27, 6.44], "O89": [9.59, 2.96, 10.0], "O90": [2.38, 9.99, 5.11], "O91": [4.76, 0.84, 1.54], "O92": [6.0, 2.65, 7.98], "O94": [10.32, 6.11, 9.19], "O96": [2.04, 5.66, 5.6], "O101": [2.04, 1.04, 2.75], "O102": [5.13, 5.13, 10.08], "O104": [5.2, 5.15, 6.96], "O106": [4.66, 10.59, 9.34]}}, {"charge": "−2", "unpaired_electrons": 0, "lowest_of_the_charges_tried_at_fermi_levels": "above 1.87 eV", "formation_energy_in_hse06_ev": 4.81, "formation_energy_in_r2scan_ev": 2.84, "correction_included_in_hse06_ev": 0.63, "bonds_of_the_added_O": "Al at 1.77, Al at 1.87, Al at 1.98 Å", "O_atoms_that_moved_over_1.2_angstrom_and_may_have_moved_the_defect": 2, "unpaired_electrons_tried_in_either_method": [0], "starts": {"HSE06": 3, "r²SCAN": 15}, "largest_force_ev_per_angstrom": 0.019, "relaxed_positions_of_atoms_that_moved_over_0.15_angstrom": {"Al1": [1.25, 9.79, 3.7], "Al8": [3.02, 1.48, 1.4], "Al9": [2.62, 9.53, 6.79], "Al11": [8.61, 2.93, 1.1], "Al13": [6.08, 0.94, 8.44], "Al15": [10.05, 1.62, 9.08], "Al17": [2.43, 4.38, 1.72], "Al18": [4.52, 6.85, 9.85], "Al19": [9.97, 4.74, 2.94], "Al20": [4.78, 5.92, 2.88], "Al22": [6.84, 7.87, 2.35], "Al27": [6.76, 5.05, 0.75], "Al28": [2.95, 1.42, 9.09], "Al29": [1.73, 2.71, 6.98], "Al30": [5.96, 0.44, 2.74], "Mg31": [8.64, 3.72, 5.63], "Mg33": [9.71, 6.4, 0.57], "Mg36": [0.48, 4.22, 9.28], "Mg39": [3.41, 4.35, 9.46], "Mg40": [3.94, 8.72, 4.34], "Mg41": [5.24, 2.82, 1.22], "Mg43": [7.48, 3.88, 8.94], "Mg45": [3.46, 1.4, 4.45], "O50": [3.19, 6.4, 8.73], "O51": [5.9, 4.68, 2.35], "O52": [6.6, 10.21, 7.18], "O54": [0.06, 6.36, 2.4], "O56": [3.38, 3.23, 7.78], "O58": [1.19, 2.24, 8.8], "O59": [5.74, 7.87, 9.1], "O61": [3.52, 3.11, 2.24], "O64": [0.9, 4.36, 7.36], "O65": [9.92, 4.84, 4.72], "O66": [3.59, 2.39, -0.14], "O67": [4.95, 10.37, 4.37], "O71": [2.62, 0.82, 7.39], "O77": [8.76, 4.77, 1.46], "O78": [1.36, 4.19, 3.12], "O79": [4.33, 4.88, 4.24], "O83": [1.78, 4.66, 10.63], "O84": [4.56, 0.46, 9.07], "O85": [0.25, 2.25, 6.05], "O86": [3.92, 8.31, 6.45], "O89": [9.32, 3.06, 9.84], "O90": [2.33, 10.01, 5.15], "O91": [4.65, 0.78, 1.57], "O94": [10.27, 6.14, 9.24], "O95": [5.36, 7.51, 3.34], "O101": [1.98, 1.11, 2.83], "O102": [5.03, 5.22, 10.29], "O106": [2.23, 10.74, 10.84]}}]}